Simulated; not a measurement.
{"formula": "Y4BiSe3", "space_group": "Cmmm", "property": "electric field gradients and quadrupole couplings", "method": {"name": "r²SCAN+rVV10", "program": "dft", "known_error": "In our tests on 74 crystals, 83 quadrupole couplings of various elements lay typically 10% from the measured ones, and within 25% four times in five, though small ones can be far off."}, "notes": ["The gradients are for atoms at rest. Vzz is the tensor's principal value of largest size. A coupling is the size of eQVzz/h, for the isotope's tabulated quadrupole moment Q (Stone, IAEA, INDC(NDS)-0833, 2021, and for Bi arXiv:2503.19488). A site's number counts its element's sites in the structure's order. The gradients are calculated with harder PAW data than usual, which can change the gradients at elements other than Bi by about a tenth.", "Spin–orbit coupling is left out, which can move the gradients at and beside Bi. In our tests it moved some heavy elements' by next to nothing, and Bi's in Bi₂Se₃ by over half."], "caution": "Some of these results are doubtful; see the notes after them.", "structure": {"cell": {"a": 8.353, "b": 11.767, "c": 4.149}, "sites": [["Y", "4g", 0.2307, 0, 0], ["Y", "4j", 0, 0.2409, 0.5], ["Bi", "2c", 0.5, 0, 0.5], ["Se", "2d", 0, 0, 0.5], ["Se", "4e", 0.25, 0.25, 0]], "relaxed_in": "r²SCAN+rVV10", "starting_structure": "a calculated one from the Alexandria database"}, "values": {"sites": {"Y1": {"Vzz_1e21_V_per_m2": 3.19, "asymmetry": 0.16}, "Y2": {"Vzz_1e21_V_per_m2": -3.44, "asymmetry": 0.21}, "Bi": {"Vzz_1e21_V_per_m2": -2.3, "asymmetry": 0.83, "Vzz_axis": "along b (towards a neighbouring Y)", "isotope": "209Bi", "quadrupole_coupling_size_MHz": 23.5, "highest_NQR_line_MHz": 3.68}, "Se1": {"Vzz_1e21_V_per_m2": -1.76, "asymmetry": 0.11}, "Se2": {"Vzz_1e21_V_per_m2": -2.91, "asymmetry": 0.58}}}, "ground_state": {"method": "r²SCAN+rVV10", "program": "dft", "energy_above_hull_meV_per_atom": 24, "magnetic_order": "none"}, "notes_on_the_results": {"notes": ["By Löwdin's projections, Bi's p orbital along the axis of Vzz holds 1.34 electrons, and the two across it 1.32 each on average. These counts move charge from anions to cations, so they compare only between sites with like neighbours, and to about 0.03 electron. In our tests an imbalance of under 0.2 electron followed the gradient poorly.", "At Y1, Y2, Se1 and Se2, a coarser mesh of k-points may change the gradient by up to a quarter, or by 0.04 × 10²¹ V/m² where it is small.", "Where the asymmetry is near 1, Vzz's sign and axis say little."]}, "run_times": {"this_property": ["r²SCAN+rVV10 single point with electric field gradients, 2 runs (8 atoms, 800 eV cutoff): 38 s (960 k-points) and 52 s (2,000 k-points) on 16 vCPUs (AMD EPYC).", "r²SCAN+rVV10 single point (8 atoms, 432 k-points): 36 s on 4 vCPUs (AMD EPYC).", "Together these used 26 vCPU-minutes."]}}